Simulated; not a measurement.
{"title": "MeOH replacing F on (*Si)₃SiF, on Si(111), with one F on each top Si atom", "sort": "exchange of an end group", "process": "chemical etching, by neutral molecules or atoms in a vacuum, with no ions, light or solvent", "equation": "(*Si)₃SiF + MeOH(g) → (*Si)₃Si(OCH₃) + HF(g)", "notation": "A star marks an atom that is bound to the rest of the solid, a dot a dangling bond, and (g) one molecule or atom in the gas.", "surface": "Si(111), with one F on each top Si atom.", "molecules": ["MeOH, methanol"], "series": [{"series": "A molecule breaks one of a surface atom's bonds (the proton's relay: none; the surface: Si(111), with one F on each top Si atom; the site: 1; the bond: to F; the atom's end groups: F; the atom's bonds to the solid: 3)", "what_changes": "the etchant", "here": "MeOH"}, {"series": "A molecule breaks one of a surface atom's bonds (the etchant: MeOH; the proton's relay: none; the atom's end groups: F; the atom's bonds to the solid: 3; the kind of bond: an end group's)", "what_changes": "the surface and its site", "here": "Si(111), with one F on each top Si atom; site 1; (*Si)₃SiF; bond to F"}, {"series": "A molecule breaks one of a surface atom's bonds (the etchant: MeOH; the proton's relay: none; the surface: Si(111), with one X on each top Si atom; the site: 1; the bond: to X; the atom's end groups: X; the atom's bonds to the solid: 3)", "what_changes": "the halogen X", "here": "F"}], "method": {"slab": "The slab was cut from the bulk crystal, with 3 bilayers and an H-capped back. The lowest bilayer and its H are held. For this record DFT relaxed all but the 27 held atoms of the slab's 72 (Si₅₄H₉F₉), in a periodic cell of 11.53 by 11.53 Å at 120° (1.15 nm²) that is 27.5 Å high. The cell's sides and the held atoms' places were set beforehand, with our DFT code, another plane-wave PAW code.", "dft": "Plane-wave PAW DFT in VASP 6.6.1, with a cutoff of 500 eV, a 2×2 mesh of k-points shifted from Γ by 0.5 and 0.5 of a step, Gaussian smearing of 0.01 eV and a dipole correction. Each gas is one molecule in a box, at the same cutoff. The PAW datasets are VASP's C_GW_new, F_GW_new, H_GW, O_GW_new and Si, whose projectors are applied in real space on slabs. Structures were converged on r²SCAN+rVV10's own forces, to 0.03 eV/Å unless a doubt says otherwise, by our optimiser, in which a learned potential only chooses the next point. Each energy is then a single point from a fresh start, with its total moment held at a whole number. Where a closed shell on a slab had orbitals that polarise easily, or a narrow gap, a start with opposed moments was tried too, and a triplet if that won, if the gap was narrow or, in r²SCAN+rVV10, if one atom had filled and empty levels close together. A molecule with a small gap was tried at other total moments. Other methods began from r²SCAN+rVV10's moments, and on a slab kept an open shell's total. The lowest state is given, and that search can miss a lower one. The values in HSE06-D3(BJ), rev-vdW-DF2 and RPBE are such single points on r²SCAN+rVV10's structures, and not those methods' own minima or saddles. RPBE has no dispersion term, so can put a state that dispersion binds, as it does a large adsorbed molecule, far too high. Short launches in RPBE start each run, seed its spins, and print the charges of r²SCAN+rVV10's orbitals, which they then hold still. Their energies and forces, of which VASP can warn, aren't used. HSE06's exact exchange is on VASP's coarser grid (PRECFOCK = Fast), which by an estimate puts about 1% of such cases off by 0.02 to 0.05 eV, or over 10% of a small value.", "search": "Paths were searched with the potential PET-MAD (PET-MAD-S 1.6, learned from r²SCAN without spin), with D3(BJ) added. From 1 choice of reacting atoms it relaxed 102 poses with the bonds half made, tried to climb from 8 of them to saddles, and drove the bonds from 10 other starts, and found 16 paths, repeats included. 3 of the lowest paths were then tried in DFT. The record gives one that runs downhill from the gas if there is one, and otherwise the lowest, preferring those without side reactions. Each saddle has a negative curvature in DFT, and was followed down on both sides. A lower path, or another reaction altogether, may exist. Any barrier between the gas and the path's start wasn't searched for in DFT. Beside those counts, a second search from 26 new starts, with another learned potential, offered DFT two further paths. The lowest product was also sought by a second search, from new starts.", "clusters": "A value “on a cluster” is the slab's in HSE06-D3(BJ), plus the named method's less HSE06-D3(BJ)'s on CH13FOSi4, which is cut from each structure around the reacting atoms, with H on its 9 cut bonds. A gas is its own cluster. Those runs are PySCF's, all-electron and scalar-relativistic (X2C), with density fitting and no counterpoise correction. The functionals are in x2c-TZVPPall with added diffuse functions, and the VV10 and rVV10 terms are evaluated on densities that were converged without them. CCSD(T) is on restricted Hartree–Fock orbitals in x2c-TZVPPall, with a frozen core, and without the empty natural orbitals that MP2 and HSE06 hardly fill. MP2 adds those orbitals and the step to x2c-QZVPPall with diffuse functions, without extrapolating. Whatever the cluster leaves out, such as most of a molecule's binding by dispersion, stays the hybrid's. As a test of the cut, the change from r²SCAN+rVV10 to HSE06-D3(BJ) in the barrier differs by 0.01 eV between cluster and slab, or 1% of that value. In six steps of deposition, ωB97M-V's values on a cluster lay a mean 0.07 eV (6%) from its values on the whole slab in our DFT code, mostly binding more, and 0.19 eV (25%) for one adsorption.", "zero_point_terms": "They are harmonic, from the vibrations of 11 atoms at and around the reacting bonds, with all the others held. DFT's are from central differences of 0.03 Å, which soften the turning of an X–H, so that a free H₂'s or HF's reads up to about 200i cm⁻¹. "}, "known_errors": ["Where 17 saddles from the same search were set against experiments, mostly for small molecules on silicon and metals, r²SCAN+rVV10's energy from the gas was off by 0.38 eV on average (70% of their mean size), and too low in 16. Against seven measured activation energies of eliminations from silanes, halodisilanes and germanes in the gas, r²SCAN+rVV10 with zero-point terms was off by 0.18 eV on average (8%), and missed our mark on the changes between like reactions (0.28 eV off, or about 100% of their mean size). On those molecules ωB97M-V (7%) and CCSD(T) (5%) met our marks. The highest step of one atom's removal didn't predict the measured activation energies of eight whole etches of Si and SiO₂, and missed our mark. Three of those, all by halogens or their atoms, had a stage for which no path to a stable product was found, and the other five were off by 0.8 eV on average (about 80%). These checks, and any counts of repeated searches, are from calculations in our DFT code, another code. The quickest 26 of 28 steps that were searched afresh in both codes had the same sort of outcome, though in one a search found only a part of the path. Their r²SCAN+rVV10 barriers and other energies differed by a mean 0.018 eV (under 2%), and by at most 0.05 eV but for two reaction energies (0.13 and 0.28 eV), whose searches probably found different products. The other 2 weren't compared.", "In a random 44 steps with a whole barrier, a harder search from another seed moved that by a mean 0.04 eV (3%), and lowered no highest saddle by over 0.05 eV, but in two it found only a barrier 0.3 or 0.5 eV (5 or 48%) higher. Of eight with a partial or stray path, it lowered one by 1.05 eV (75% of those barriers' mean). Of 11 with no barrier, it gave a saddle in one. ", "Energies are electronic ones, extrapolated to no smearing, with no zero-point, thermal or entropy terms and no spin–orbit coupling. They hold for this slab and coverage, and the slab's size wasn't varied for this case."], "doubts": ["The full, ordered layer is an idealised ending."], "reacting_bonds": {"mechanism_searched": "The reacting Si atom gains OCH₃, and the F atom from which it parts gains H.", "site_and_mechanism": "directly", "bonds_to_form": ["Si46–O74", "F64–H78"], "bonds_to_break": ["O74–H78", "Si46–F64"]}, "outcome": "One saddle was found on the path.", "values": [{"quantity": "barrier", "definition": "The energy of the saddle less that of the path's start.", "eV": {"r²SCAN+rVV10": 0.85, "CCSD(T) on a cluster": 0.99, "HSE06-D3(BJ)": 0.86, "rev-vdW-DF2": 0.73, "RPBE": 0.91, "ωB97M-V on a cluster": 0.89}, "agreement": "The slab's 3 methods with dispersion span 0.13 eV, or 15% of r²SCAN+rVV10's value.", "zero_point_term_to_add_eV": {"r²SCAN+rVV10": -0.05}}, {"quantity": "saddle's energy from the gas", "definition": "The energy of the saddle less that of the reactants apart. It's negative where the saddle lies below the gas's level.", "eV": {"r²SCAN+rVV10": 0.46, "CCSD(T) on a cluster": 0.69, "HSE06-D3(BJ)": 0.59, "rev-vdW-DF2": 0.39, "RPBE": 1.27, "ωB97M-V on a cluster": 0.57}, "agreement": "The slab's 3 methods with dispersion agree on the sign, and span 0.20 eV, or 43% of r²SCAN+rVV10's value. RPBE, without dispersion, has the same sign as r²SCAN+rVV10.", "zero_point_term_to_add_eV": {"r²SCAN+rVV10": 0.02}}, {"quantity": "reverse barrier", "definition": "The energy of the saddle less that of the path's end.", "eV": {"r²SCAN+rVV10": 0.64, "CCSD(T) on a cluster": 0.76, "HSE06-D3(BJ)": 0.68, "rev-vdW-DF2": 0.55, "RPBE": 0.64, "ωB97M-V on a cluster": 0.63}, "agreement": "The slab's 3 methods with dispersion span 0.13 eV, or 20% of r²SCAN+rVV10's value.", "zero_point_term_to_add_eV": {"r²SCAN+rVV10": -0.02}}, {"quantity": "largest rise", "definition": "Each method's own largest rise from one state to a later one, between the reactants and the products, among the states that it calculated. In r²SCAN+rVV10 it's from the path's start to the saddle.", "eV": {"r²SCAN+rVV10": 0.85, "CCSD(T) on a cluster": 0.99, "HSE06-D3(BJ)": 0.86, "rev-vdW-DF2": 0.73, "RPBE": 1.27, "ωB97M-V on a cluster": 0.89}, "agreement": "The slab's 3 methods with dispersion span 0.13 eV, or 15% of r²SCAN+rVV10's value.", "zero_point_term_to_add_eV": {"r²SCAN+rVV10": -0.05}}, {"quantity": "adsorption energy", "definition": "The energy of the path's start less that of the reactants apart. It's negative where the gas binds, before it reacts. Only places near the reacting sites were searched.", "eV": {"r²SCAN+rVV10": -0.4, "CCSD(T) on a cluster": -0.3, "HSE06-D3(BJ)": -0.27, "rev-vdW-DF2": -0.33, "RPBE": 0.35, "ωB97M-V on a cluster": -0.32}, "agreement": "The slab's 3 methods with dispersion agree on the sign, and span 0.13 eV, or 32% of r²SCAN+rVV10's value. RPBE, without dispersion, has the opposite sign to r²SCAN+rVV10.", "zero_point_term_to_add_eV": {"r²SCAN+rVV10": 0.07}}, {"quantity": "reaction energy", "definition": "The energy of the products apart less that of the reactants apart. It's negative where the step releases energy. The surface after was relaxed from this path's end, and may not be in its lowest form.", "eV": {"r²SCAN+rVV10": 0.1, "CCSD(T) on a cluster": 0.04, "HSE06-D3(BJ)": 0.05, "rev-vdW-DF2": 0.05, "RPBE": 0.36, "ωB97M-V on a cluster": 0.08}, "agreement": "The slab's 3 methods with dispersion agree on the sign, and span 0.05 eV. RPBE, without dispersion, has the same sign as r²SCAN+rVV10.", "zero_point_term_to_add_eV": {"r²SCAN+rVV10": -0.06}}, {"quantity": "reaction energy before anything leaves", "definition": "The energy of the path's end less that of the reactants apart.", "eV": {"r²SCAN+rVV10": -0.19, "CCSD(T) on a cluster": -0.07, "HSE06-D3(BJ)": -0.09, "rev-vdW-DF2": -0.15, "RPBE": 0.62, "ωB97M-V on a cluster": -0.06}, "agreement": "The slab's 3 methods with dispersion agree on the sign, and span 0.10 eV, or 53% of r²SCAN+rVV10's value. RPBE, without dispersion, has the opposite sign to r²SCAN+rVV10.", "zero_point_term_to_add_eV": {"r²SCAN+rVV10": 0.04}}, {"quantity": "desorption energy of what leaves", "definition": "The energy of the products apart less that of the path's end. It includes the surface's relaxation afterwards, and no barrier to it was searched for.", "eV": {"r²SCAN+rVV10": 0.29, "CCSD(T) on a cluster": 0.11, "HSE06-D3(BJ)": 0.14, "rev-vdW-DF2": 0.21, "RPBE": -0.27, "ωB97M-V on a cluster": 0.14}, "agreement": "The slab's 3 methods with dispersion agree on the sign, and span 0.15 eV, or 52% of r²SCAN+rVV10's value. RPBE, without dispersion, has the opposite sign to r²SCAN+rVV10.", "zero_point_term_to_add_eV": {"r²SCAN+rVV10": -0.09}}], "rate_constants": {"about": "log₁₀ of rates in s⁻¹ over one saddle at one site, by harmonic transition-state theory. Each takes its method's energies, and r²SCAN+rVV10's quantum vibrations of the atoms that the zero-point terms cover, with those under 50 cm⁻¹ raised to that. The spread is that of the methods with dispersion. It isn't the whole error, since tunnelling, other paths, anharmonic motion and the other atoms' entropy are left out. None is given where a barrier is too low for the theory, or from a molecule that the method binds by under 3kT. They haven't been checked against measurements, and aren't rates of growth or etching.", "tables": [{"of": "From the gas over the saddle. It's for a free site and an ideal gas at 1 Torr, and holds while adsorbed molecules mostly desorb again. None is given where they would mostly fill the site.", "rates": [{"celsius": 25, "log10_per_second": {"r²SCAN+rVV10": -7.2, "CCSD(T) on a cluster": -11.2, "HSE06-D3(BJ)": -9.5, "rev-vdW-DF2": -6.2, "RPBE": -20.9, "ωB97M-V on a cluster": -9.1}, "spread_in_decades": 5.0}, {"celsius": 250, "log10_per_second": {"r²SCAN+rVV10": -3.7, "CCSD(T) on a cluster": -5.9, "HSE06-D3(BJ)": -5.0, "rev-vdW-DF2": -3.1, "RPBE": -11.5, "ωB97M-V on a cluster": -4.7}, "spread_in_decades": 2.8}, {"celsius": 600, "log10_per_second": {"r²SCAN+rVV10": -1.7, "CCSD(T) on a cluster": -3.0, "HSE06-D3(BJ)": -2.4, "rev-vdW-DF2": -1.3, "RPBE": -6.3, "ωB97M-V on a cluster": -2.3}, "spread_in_decades": 1.7}]}, {"of": "From the path's start over the saddle. The molecule can desorb instead, so this doesn't rank gases by how readily they react.", "rates": [{"celsius": 25, "log10_per_second": {"r²SCAN+rVV10": -1.2, "CCSD(T) on a cluster": -3.5, "HSE06-D3(BJ)": -1.3, "rev-vdW-DF2": 0.9, "RPBE": null, "ωB97M-V on a cluster": -1.8}, "spread_in_decades": 4.4}, {"celsius": 250, "log10_per_second": {"r²SCAN+rVV10": 4.6, "CCSD(T) on a cluster": 3.3, "HSE06-D3(BJ)": 4.6, "rev-vdW-DF2": 5.8, "RPBE": null, "ωB97M-V on a cluster": 4.3}, "spread_in_decades": 2.5}, {"celsius": 600, "log10_per_second": {"r²SCAN+rVV10": 7.7, "CCSD(T) on a cluster": null, "HSE06-D3(BJ)": null, "rev-vdW-DF2": 8.4, "RPBE": null, "ωB97M-V on a cluster": 7.5}}]}, {"of": "Backwards from the path's end over the saddle. The molecule can desorb instead, so this doesn't rank gases by how readily they react.", "rates": [{"celsius": 25, "log10_per_second": {"r²SCAN+rVV10": 1.8, "CCSD(T) on a cluster": null, "HSE06-D3(BJ)": null, "rev-vdW-DF2": 3.3, "RPBE": null, "ωB97M-V on a cluster": null}}, {"celsius": 250, "log10_per_second": {"r²SCAN+rVV10": 6.4, "CCSD(T) on a cluster": null, "HSE06-D3(BJ)": null, "rev-vdW-DF2": null, "RPBE": null, "ωB97M-V on a cluster": null}}]}]}, "notes": ["A separate search over sites and conformers found no product of this equation alone that lies more than 0.05 eV below this path's."], "states": {"about": "All of these are r²SCAN+rVV10's, unless a key names another method. An atom's number is its place in the cell, and a bonded neighbour is any atom within about 1.3 times the sum of the covalent radii, which at a saddle can be a mere contact. Energies count from the surface before the step, with any arriving gas far away. An imaginary wavenumber is from DFT's curvature along a direction that the optimiser's model gave, so its size is roughly a lower limit. Stiff vibrations are the harmonic ones above 1300 cm⁻¹, of the atoms around the reacting bonds alone. A slab's gap and edges are those of the whole thin slab at its k-points, surface states and underside included, so they aren't the material's own. Those points omit Γ, so they can overstate even the slab's gap, and serve only to compare states. Where a molecule has no bound empty level, its LUMO is a state of its box. The dipole is the whole cell's, and is positive where its positive end is on top. Bader's charges are left out where their basins were doubtful, and on a slab with covalent bonds between like atoms, where their signs can mislead. Hirshfeld's are on another scale, and are usually several times smaller. ", "in_order": [{"state": "the surface before the step", "is": "a minimum", "lengths_Å": {"Si46–F64": 1.6}, "bonded_neighbours_Å": {"Si46": "F64 1.60, Si37 2.34, Si45 2.34, Si43 2.34", "F64": "Si46 1.60"}, "hirshfeld_charges_e": {"Si46": 0.19, "F64": -0.17}, "gap_eV": {"r²SCAN+rVV10": 1.3, "HSE06-D3(BJ)": 1.74}, "band_edges_from_the_vacuum_eV": {"r²SCAN+rVV10": {"highest_filled": -6.83, "lowest_empty": -5.54}, "HSE06-D3(BJ)": {"highest_filled": -7.18, "lowest_empty": -5.45}}, "dipole_e_Å": -1.22}, {"state": "the arriving gas", "is": "a molecule of CH₄O", "lengths_Å": {"O74–H78": 0.96}, "stiff_vibrations_per_cm": [1369, 1464, 1487, 1501, 2985, 3039, 3116, 3801], "bonded_neighbours_Å": {"O74": "H78 0.96, C73 1.42", "H78": "O74 0.96"}, "hirshfeld_charges_e": {"O74": -0.24, "H78": 0.16}, "homo_lumo_gap_eV": {"r²SCAN+rVV10": 6.37, "HSE06-D3(BJ)": 7.04}}, {"state": "the path's start", "is": "a minimum", "energy_eV": -0.4, "lengths_Å": {"Si46–O74": 2.93, "F64–H78": 3.18, "O74–H78": 0.96, "Si46–F64": 1.61}, "stiff_vibrations_per_cm": [1376, 1466, 1483, 1494, 3025, 3104, 3130, 3740], "bonded_neighbours_Å": {"Si46": "F64 1.61, Si37 2.34, Si45 2.35, Si43 2.36", "F64": "Si46 1.61", "O74": "H78 0.96, C73 1.44", "H78": "O74 0.96"}, "hirshfeld_charges_e": {"Si46": 0.19, "F64": -0.16, "O74": -0.19, "H78": 0.13}, "gap_eV": {"r²SCAN+rVV10": 1.31, "HSE06-D3(BJ)": 1.75}, "dipole_e_Å": -0.79}, {"state": "the saddle", "is": "a saddle", "energy_eV": 0.46, "lengths_Å": {"Si46–O74": 1.81, "F64–H78": 1.41, "O74–H78": 1.04, "Si46–F64": 2.14}, "angles_deg": {"H78–O74–Si46": 92, "F64–Si46–O74": 68, "O74–H78–F64": 130, "Si46–F64–H78": 70}, "imaginary_wavenumber_per_cm": 237, "stiff_vibrations_per_cm": [1461, 1476, 1487, 2666, 3060, 3160, 3196], "bonded_neighbours_Å": {"Si46": "O74 1.81, F64 2.14, Si45 2.33, Si37 2.35, Si43 2.40", "F64": "Si46 2.14", "O74": "H78 1.04, C73 1.46, Si46 1.81", "H78": "O74 1.04"}, "hirshfeld_charges_e": {"Si46": 0.18, "F64": -0.22, "O74": -0.1, "H78": 0.14}, "gap_eV": {"r²SCAN+rVV10": 1.32, "HSE06-D3(BJ)": 1.76}, "dipole_e_Å": -0.58}, {"state": "the path's end", "is": "a minimum", "energy_eV": -0.19, "lengths_Å": {"Si46–O74": 1.68, "F64–H78": 0.97, "O74–H78": 1.53, "Si46–F64": 3.13}, "stiff_vibrations_per_cm": [1467, 1478, 1492, 3030, 3103, 3124, 3144], "bonded_neighbours_Å": {"Si46": "O74 1.68, Si43 2.34, Si45 2.34, Si37 2.36", "F64": "H78 0.97", "O74": "C73 1.45, Si46 1.68", "H78": "F64 0.97"}, "hirshfeld_charges_e": {"Si46": 0.16, "F64": -0.19, "O74": -0.17, "H78": 0.12}, "gap_eV": {"r²SCAN+rVV10": 1.31, "HSE06-D3(BJ)": 1.75}, "dipole_e_Å": -0.86}, {"state": "the surface after the step", "is": "a minimum", "lengths_Å": {"Si46–O74": 1.63}, "stiff_vibrations_per_cm": [1469, 1476, 1493, 3014, 3092, 3129], "bonded_neighbours_Å": {"Si46": "O74 1.63, Si45 2.33, Si43 2.36, Si37 2.36", "O74": "C73 1.43, Si46 1.63"}, "hirshfeld_charges_e": {"Si46": 0.17, "O74": -0.22}, "gap_eV": {"r²SCAN+rVV10": 1.29, "HSE06-D3(BJ)": 1.73}, "band_edges_from_the_vacuum_eV": {"r²SCAN+rVV10": {"highest_filled": -6.31, "lowest_empty": -5.02}, "HSE06-D3(BJ)": {"highest_filled": -6.68, "lowest_empty": -4.95}}, "dipole_e_Å": -0.89}, {"state": "the leaving gas", "is": "a molecule of HF", "lengths_Å": {"F64–H78": 0.92}, "stiff_vibrations_per_cm": [4048], "bonded_neighbours_Å": {"F64": "H78 0.92", "H78": "F64 0.92"}, "hirshfeld_charges_e": {"F64": -0.22, "H78": 0.22}, "homo_lumo_gap_eV": {"r²SCAN+rVV10": 9.72, "HSE06-D3(BJ)": 10.73}}]}, "structures": {"about": "Positions in Å of the reacting groups and the atoms that hold them, with the vacuum along +z. The minima and saddles are r²SCAN+rVV10's. The slab is periodic in its plane, so two bonded atoms may be printed a cell apart.", "the path's start": "Si37 5.77 5.54 13.69; Si43 1.92 5.52 13.87; Si45 3.84 2.22 13.82; Si46 3.90 4.45 14.57; F64 4.29 4.61 16.12; C73 1.91 4.40 17.65; O74 1.91 3.52 16.51; H75 1.01 4.25 18.25; H76 2.81 4.25 18.26; H77 1.92 5.43 17.27; H78 1.92 2.61 16.84", "the saddle": "Si37 5.77 5.56 13.79; Si43 1.98 5.53 13.80; Si45 3.83 2.19 13.75; Si46 3.92 4.36 14.60; F64 5.46 3.49 15.81; C73 3.00 5.40 17.22; O74 3.47 4.32 16.35; H75 3.01 5.00 18.23; H76 3.65 6.27 17.13; H77 1.98 5.63 16.92; H78 4.38 3.90 16.62", "the path's end": "Si37 5.75 5.54 13.82; Si43 1.90 5.57 13.75; Si45 3.84 2.21 13.78; Si46 3.79 4.43 14.52; F64 5.93 3.23 16.46; C73 3.29 5.30 17.11; O74 3.71 4.27 16.19; H75 3.44 4.91 18.12; H76 3.88 6.21 16.98; H77 2.23 5.51 16.97; H78 5.04 3.60 16.54"}, "run_times": ["search for the step's paths with the learned potential PET-MAD and D3(BJ) (78 atoms): 1,489 s on 16 vCPUs (AMD EPYC).", "starts for a second search with the learned potential PET-MAD and D3(BJ) (78 atoms): 268 s on 8 vCPUs (AMD EPYC).", "searches for saddles and their ends with a learned potential, and not DFT (78 atoms): 35 s on one shared H100.", "single points on a second search's paths with the learned potential PET-MAD and D3(BJ) (78 atoms): 66 s on 4 vCPUs (AMD EPYC).", "search for the lowest product with the learned potential PET-MAD and D3(BJ) (78 atoms): 137 s on 16 vCPUs (AMD EPYC).", "first guesses at the step's saddles with the learned potential PET-MAD and D3(BJ) (78 atoms): 385 s on 16 vCPUs (AMD EPYC).", "relaxations with a learned potential, and not DFT (76 atoms): 15 s on one shared H100.", "checks of the proposed structures with the learned potential PET-MAD and D3(BJ) (78 atoms): 24 s on 8 vCPUs (AMD EPYC).", "single points of a molecule or a capped cluster in HSE06-D3(BJ), ωB97M-V, r²SCAN+rVV10, in a triple-zeta basis, in PySCF, 7 runs (2 to 20 atoms): 7 to 145 s each on 8 vCPUs (AMD EPYC, Intel Xeon).", "CCSD(T) of a molecule or a capped cluster in a triple-zeta basis, with MP2 in a quadruple-zeta one, in PySCF, 4 runs (2 to 18 atoms): 5 to 188 s each on 8 vCPUs (AMD EPYC, Intel Xeon).", "CCSD(T) of a molecule or a capped cluster in a triple-zeta basis, with MP2 in a quadruple-zeta one, in PySCF, 3 runs (20 atoms): 301 to 371 s each on 16 vCPUs (AMD EPYC)."]}